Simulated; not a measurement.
{"formula": "SrCaGe2N4", "space_group": "I-4", "property": "Raman spectrum", "method": {"name": "harmonic modes at Γ, from force constants, Born charges and Raman tensors by perturbation theory in r²SCAN, with Placzek's formula for a powder's areas at 532 nm and 300 K, off resonance", "program": "The DFT code, with our own scripts for the modes, their symmetries and their areas", "known_error": "In our tests on 40 insulators, half of 110 measured Raman lines were met within 1.4%, and nine in ten within 7%; the line of largest area was the one that is measured strongest in 8 of 10 crystals (whose spectra we took from memory), and no efficiency was set against a measured one."}, "notes": ["Strongest means of largest area. Widths aren't calculated, and a narrow line may stand taller.", "Only a few kinds of bond are examined in naming a mode's motion, so it may also stretch others.", "Stability away from Γ wasn't calculated.", "The remaining notes are on the crystal's structure and ground state.", "The gap in r²SCAN is typically 20 to 30% too narrow, by our tests."], "values": {"lines_allowed_by_symmetry": 15, "strongest_line_cm-1": 513, "strongest_line_percent_of_area": 55, "strongest_line_efficiency_1e-9_per_cm_per_sr": 290, "total_efficiency_1e-9_per_cm_per_sr": 530, "lines": [{"frequency_cm-1": 137, "symmetry": "B", "area_percent_of_strongest": 4, "kinetic_energy_and_motion": "Sr 37%, Ge 24%, Ca 24%"}, {"frequency_cm-1": 158, "symmetry": "B", "area_percent_of_strongest": 5, "kinetic_energy_and_motion": "Ca 63%, Sr 36%"}, {"frequency_cm-1": 185, "symmetry": "E", "area_percent_of_strongest": 5, "kinetic_energy_and_motion": "Sr 61%, Ge 24%"}, {"frequency_cm-1": 227, "symmetry": "E", "area_percent_of_strongest": 6, "kinetic_energy_and_motion": "Ca 79%"}, {"frequency_cm-1": 266, "symmetry": "E", "area_percent_of_strongest": 16, "kinetic_energy_and_motion": "N 76%"}, {"frequency_cm-1": 301, "symmetry": "E", "area_percent_of_strongest": 10, "kinetic_energy_and_motion": "Ge 83%"}, {"frequency_cm-1": 303, "symmetry": "B", "area_percent_of_strongest": 6, "kinetic_energy_and_motion": "Ge 96%"}, {"frequency_cm-1": 324, "symmetry": "A", "area_percent_of_strongest": 7, "kinetic_energy_and_motion": "N 100%"}, {"frequency_cm-1": 354, "symmetry": "B", "area_percent_of_strongest": 6, "kinetic_energy_and_motion": "N 72%, Ge 27%"}, {"frequency_cm-1": 513, "symmetry": "A", "area_percent_of_strongest": 100, "kinetic_energy_and_motion": "N 100%"}, {"frequency_cm-1": 537, "symmetry": "E", "area_percent_of_strongest": 1, "kinetic_energy_and_motion": "N 77%, Ge 22%; stretches Ge–N"}, {"frequency_cm-1": 595, "symmetry": "B", "area_percent_of_strongest": 4, "kinetic_energy_and_motion": "N 98%"}, {"frequency_cm-1": 697, "symmetry": "B", "area_percent_of_strongest": 9, "kinetic_energy_and_motion": "N 94%; stretches Ge–N"}, {"frequency_cm-1": 742, "symmetry": "E", "area_percent_of_strongest": 3, "kinetic_energy_and_motion": "N 94%; stretches Ge–N"}, {"frequency_cm-1": 781, "symmetry": "A", "area_percent_of_strongest": "<1", "kinetic_energy_and_motion": "N 100%; stretches Ge–N"}], "optical_modes_by_where_symmetry_allows_them": {"Raman": "3A", "Raman and infrared": "6B + 6E"}, "mean_electronic_permittivity": 5.25}, "structure": {"cell": {"a": 5.532, "c": 7.189}, "sites": [["Sr", "2a", 0, 0, 0], ["Ca", "2c", 0, 0.5, 0.25], ["Ge", "2b", 0, 0, 0.5], ["Ge", "2d", 0, 0.5, 0.75], ["N", "8g", 0.1602, 0.2419, 0.6326]], "relaxed_in": "r²SCAN", "starting_structure": "a calculated one from the Open Quantum Materials Database"}, "ground_state": {"method": "r²SCAN", "program": "dft", "energy_above_hull_meV_per_atom": 27, "magnetic_order": "none"}, "notes_on_the_results": {"notes": ["In the vibration at 513 cm⁻¹, with the largest move of an atom taken as 0.1 Å, the first-order changes of length include +0.04 to +0.05 Å for Ge–N (1.87 to 1.88 Å long), −0.08 Å for Ca–N (2.46 Å long) and −0.07 Å for Sr–N (2.55 Å long).", "For the three strongest lines, the sites with at least 15% of the kinetic energy are: N (100%) in the A line at 513 cm⁻¹; N (76%) in the E line at 266 cm⁻¹; Ge2 (48%) and Ge1 (36%) in the E line at 301 cm⁻¹. An element's sites are numbered in the structure's order.", "Polar modes are given at their transverse frequencies, with only the Raman area that is scattered within about 15 cm⁻¹ of those. Their longitudinal and oblique waves scatter at other frequencies, up to 809 cm⁻¹, and are left out of the lines, the total and the shares."]}, "run_times": {"this_property": ["r²SCAN DFPT Γ-point phonons, permittivity and Born charges with their ground state (8 atoms, 96 k-points, further k-points of its own for the field's response): 10 s on 16 vCPUs (AMD EPYC).", "r²SCAN DFPT Raman tensors and χ⁽²⁾ with their ground state (8 atoms, 3×3×3 k-mesh, 5×5×5 k-mesh for the density and further k-points of its own for the field's response): 37 s on 16 vCPUs (AMD EPYC).", "Together these used 13 vCPU-minutes."]}}